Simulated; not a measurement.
{"subject": "A step of wet etching: the Si–P bond of SiH₂(OH)–PH₂, attacked in water by ClO⁻, as an oxidant, with 3 further water molecules", "context": "The cluster is a free molecule that stands for one site of phosphorus-doped silicon, with no lattice to hold it. The etchant is met in alkaline hypochlorite. Clusters and etchants are crossed systematically, so this needn't be a workable etch, and one step's rate isn't a film's etch rate.", "cluster_smiles": "O[SiH2:1][PH2:2]", "etchant_smiles": "[O-:3][Cl:4]", "numbered_atoms": "1 is the centre, 2 leaves it, and 3 or an atom like it attacks, and parts from 4. Protons on N, O, S and halogens are free to move, so the names are of the starting forms.", "total_charge": -1, "method": {"search": "A learned potential (OrbMol-v2), with a correction for the solvent that we fitted to DFT, searched at random for the complexes, intermediates and saddles, with protons passing directly or by way of the other molecules. It kept only paths on which the named etchant breaks the named bond, though a water may bind the centre too, and which leave the cluster's other bonds whole. So an attack by another of the molecules, on another bond or on a capping group may be faster. Most of that search ran on a quicker network that we taught to copy the potential, which then refined the lowest. All structures are closed shells, so no path by way of radicals, or of the solid's own electrons and holes, was searched.", "structures_and_vibrations": "B3LYP-D4 in PySCF, in a C-PCM continuum of water with SMD's radii (but at least 2 Å for metals), then converged the lowest candidates, followed each saddle downhill to both its ends by relaxations in short steps, and gave the vibrations, by differences of its forces. Its basis is def2-SVP on H to F, and def2-TZVP on heavier atoms without the main groups' f functions, with diffuse functions on N, chalcogens and halogens. Every structure, vibration and energy here is from DFT or beyond. ", "energies": "Final energies are single points by PySCF, in the def2-TZVPD basis with density fitting, in SMD's continuum of water at 25 °C, with SMD18's radii for Br and I and at least 2 Å for each metal. Elements past Kr have def2's scalar-relativistic core potentials, and there is no other relativity, no spin–orbit coupling and no counterpoise correction. The second continuum is C-PCM, with 1.2 times the van der Waals radii (1.32 Å for H, and at least 2.4 Å for metals) and no surface tensions. The values in a vacuum are on the same structures. There most ions with two or more negative charges don't bind their last electrons, which only the basis holds in. CCSD(T) is a composite estimate of its basis limit in a vacuum, with ωB97M-V's solvation energy added: Hartree–Fock in quadruple zeta, MP2's correlation extrapolated from triple and quadruple zeta (both by PySCF), and Psi4's DLPNO-CCSD(T) less its local MP2 in triple zeta, with its normal cut-offs, but for a tight one on pairs and looser ones on triples. The bases are jun-cc-pV(n+d)Z for H, B to F and Al to Cl, cc-pwCVnZ for the d block, and aug-cc-pwCVnZ less its highest diffuse shell for the heavier p block, with core potentials from Cu on. The d block's outer cores and the heavier p block's d shells are correlated, and other cores are frozen. On 14 small reactions of ours, the local approximation was 0.014 eV (0.6% of their mean size) from canonical CCSD(T) on average, and at most 0.04 eV (3%), and bound every complex a little too weakly.", "charges_and_bond_orders": "Charges, Wiberg's bond orders (both in intrinsic atomic orbitals) and frontier levels are ωB97M-V's in SMD. Atoms are numbered by their lines in that point's own structure, and angles are in degrees.", "free_energies": "A free energy adds to each method's energy the zero-point and thermal terms of a rigid rotor and harmonic oscillator, with Grimme's free-rotor entropy for soft modes, at 1 mol/L. Each state is the lowest arrangement that was found for it, with no symmetry number or entropy of conformers, so values are for one bond. Changes of conformer and of hydrogen bonds, the moves of protons away from an intermediate's centre or within the reactants' and products' complexes, and a metal's uptake of water are all taken to be fast.", "barriers_and_rates": "The barrier is the largest rise in free energy along the path, from the separate reactants, their complex, or any intermediate that is reached before that rise's top. B3LYP-D4, with estimated thermal terms, judges which minima off the path are so reached. But where such a minimum seemed deep enough to raise the barrier, and its way in lay within about 30 kJ/mol of that top, ωB97M-V at 25 °C settles it for all methods. Every method's barrier is along the path that is lowest by ωB97M-V, which needn't be its own lowest. Rates are Eyring's, with no tunnelling or recrossing. The continuum is that of pure water at 25 °C at every temperature, which is a rough stand-in for a hot or concentrated bath, and its own entropy is counted in the energy. Bringing molecules together costs a gas's entropy here, so a barrier from the separate reactants probably grows too fast with temperature, by roughly 15 kJ/mol in 100 K, and these rates give no reliable activation energy."}, "known_errors": "These calculations missed their check against measurements, in every method. On 31 measured rates of molecules in water, ωB97M-V's barriers are 13 kJ/mol (17%) off on average, which is over a hundredfold in rate. It orders 49 of 53 clearly different pairs of molecules' rates rightly, but its differences are about as far off as the measured ones are large. Against 19 etch rates of Si, Ge and their compounds, each taken as one site's barrier, it's 27 kJ/mol (30%) off, and orders only 16 of 21 clear pairs rightly, so it doesn't predict selectivities. Its 22 activation energies are 30 kJ/mol (51%) too low on average. No molecule tested an oxidation, fluoride's attack on Si, or any bond of Si or Ge but Si–O, and nothing tested HfO₂, ZrO₂, a low-k film or any III–V compound but AlN. The products' complex is the lowest oxidised form that was found, which may lie further steps beyond the last saddle. The search sought only the transfer of the oxidant's O, and not of its Cl, which may be much faster. In our own tests, three new searches in place of the one, with an earlier and less thorough way of following them up, moved 102 barriers by 4 kJ/mol (6%) on average, 13 of them by over 10, and by at most 26. Converging and vibrating the structures again in a triple-zeta basis on every atom moved 21 smaller cases' barriers by 1.2 kJ/mol (1.4%) on average, and by at most 4. The forces leave out the grid's response. Adding it, on a finer grid, moved 34 structures' free energies by 0.3 kJ/mol on average (0.4% of a typical barrier), and by at most 3.", "separate_reactants": {"about": "The zero of every level is the cluster alone at 1 mol/L, and the etchant together with its waters at 1 mol/L, each in the continuum.", "cluster": {"centre": "Si2", "centre's_charge": 1.01, "centre's_neighbours": [{"atoms": "Si2–P3", "group": "PH₂, which leaves", "length_ang": 2.26, "bond_order": 0.98, "charge": -0.17}, {"atoms": "Si2–O1", "group": "OH", "length_ang": 1.663, "bond_order": 0.74, "charge": -0.91, "hydrogen_bonds_accepted": 0, "angle_from_the_leaving_atom": 115}, {"atoms": "Si2–H5", "group": "H", "length_ang": 1.486, "bond_order": 0.89, "charge": -0.18, "angle_from_the_leaving_atom": 107}, {"atoms": "Si2–H6", "group": "H", "length_ang": 1.48, "bond_order": 0.92, "charge": -0.16, "angle_from_the_leaving_atom": 109}], "highest_filled_eV": -9.436, "lowest_empty_eV": 1.012}, "etchant_with_its_waters": {"molecules": "OCl⁻ + 3 H₂O", "highest_filled_eV": -9.177, "imaginary_modes_counted_as_real_per_cm": ["35i"]}}, "mechanism": "oxidation in several steps", "lowest_path_found": [{"point": "the reactants' complex", "molecules": "SiH₅PO + OCl⁻ + 3 H₂O", "free_energy_at_25_C_kJ_per_mol": {"ωB97M-V": 15.8, "PBE0-D3(BJ)": 11.3, "r²SCAN-D4": 9.8, "LC-ωPBE-D3(BJ)": 16.5, "CCSD(T)": 15.3, "ωB97M-V in C-PCM": 14.9}, "energy_without_thermal_terms_by_ωB97M-V_kJ_per_mol": -42.2, "centre": "Si2", "centre's_charge": 1.0, "centre's_neighbours": [{"atoms": "Si2–P3", "group": "PH₂, which leaves", "length_ang": 2.265, "bond_order": 0.97, "charge": -0.18}, {"atoms": "Si2–O1", "group": "OH", "length_ang": 1.646, "bond_order": 0.78, "charge": -0.93, "hydrogen_bonds_accepted": 1, "angle_from_the_leaving_atom": 115}, {"atoms": "Si2–H10", "group": "H", "length_ang": 1.483, "bond_order": 0.92, "charge": -0.17, "angle_from_the_leaving_atom": 108}, {"atoms": "Si2–H11", "group": "H", "length_ang": 1.488, "bond_order": 0.89, "charge": -0.19, "angle_from_the_leaving_atom": 106}]}, {"point": "saddle 1", "what": "Between the two ends of its descents, Si2–O4 forms.", "unstable_mode_per_cm": "90i", "that_mode_mostly_changes": ["Si2–O4"], "free_energy_at_25_C_kJ_per_mol": {"ωB97M-V": 33.8, "PBE0-D3(BJ)": 37.0, "r²SCAN-D4": 31.0, "LC-ωPBE-D3(BJ)": 39.3, "CCSD(T)": 36.8, "ωB97M-V in C-PCM": 32.4}, "energy_without_thermal_terms_by_ωB97M-V_kJ_per_mol": -34.1, "centre": "Si2", "centre's_charge": 0.99, "centre's_neighbours": [{"atoms": "Si2–P3", "group": "PH₂, which leaves", "length_ang": 2.27, "bond_order": 0.94, "charge": -0.19}, {"atoms": "Si2–O1", "group": "OH", "length_ang": 1.675, "bond_order": 0.73, "charge": -0.91, "hydrogen_bonds_accepted": 0, "angle_from_the_leaving_atom": 121}, {"atoms": "Si2–O4", "group": "O(Cl)", "length_ang": 2.367, "bond_order": 0.17, "charge": -0.73, "hydrogen_bonds_accepted": 2, "angle_from_the_leaving_atom": 81}, {"atoms": "Si2–H10", "group": "H", "length_ang": 1.481, "bond_order": 0.88, "charge": -0.2, "angle_from_the_leaving_atom": 114}, {"atoms": "Si2–H11", "group": "H", "length_ang": 1.505, "bond_order": 0.85, "charge": -0.23, "angle_from_the_leaving_atom": 98}]}, {"point": "intermediate 1", "what": "an adduct", "molecules": "SiH₅PO₂Cl⁻ + 3 H₂O", "free_energy_at_25_C_kJ_per_mol": {"ωB97M-V": 23.8, "PBE0-D3(BJ)": 26.9, "r²SCAN-D4": 23.3, "LC-ωPBE-D3(BJ)": 28.1, "CCSD(T)": 26.3, "ωB97M-V in C-PCM": 19.2}, "energy_without_thermal_terms_by_ωB97M-V_kJ_per_mol": -46.8, "centre": "Si2", "centre's_charge": 1.0, "centre's_neighbours": [{"atoms": "Si2–P3", "group": "PH₂, which leaves", "length_ang": 2.292, "bond_order": 0.9, "charge": -0.23}, {"atoms": "Si2–O1", "group": "OH", "length_ang": 1.78, "bond_order": 0.54, "charge": -0.92, "hydrogen_bonds_accepted": 1, "angle_from_the_leaving_atom": 94}, {"atoms": "Si2–O4", "group": "O(Cl)", "length_ang": 1.927, "bond_order": 0.41, "charge": -0.73, "hydrogen_bonds_accepted": 1, "angle_from_the_leaving_atom": 92}, {"atoms": "Si2–H10", "group": "H", "length_ang": 1.489, "bond_order": 0.85, "charge": -0.2, "angle_from_the_leaving_atom": 118}, {"atoms": "Si2–H11", "group": "H", "length_ang": 1.49, "bond_order": 0.87, "charge": -0.21, "angle_from_the_leaving_atom": 118}]}, {"point": "saddle 2", "what": "Between the two ends of its descents, P3–O4 forms, Si2–P3 breaks and O4–Cl5 breaks.", "unstable_mode_per_cm": "242i", "that_mode_mostly_changes": ["O4–Cl5", "P3–O4", "Si2–O4"], "free_energy_at_25_C_kJ_per_mol": {"ωB97M-V": 47.9, "PBE0-D3(BJ)": 37.8, "r²SCAN-D4": 16.9, "LC-ωPBE-D3(BJ)": 66.3, "CCSD(T)": 43.1, "ωB97M-V in C-PCM": 41.9}, "energy_without_thermal_terms_by_ωB97M-V_kJ_per_mol": -18.4, "centre": "Si2", "centre's_charge": 1.07, "centre's_neighbours": [{"atoms": "Si2–P3", "group": "PH₂, which leaves", "length_ang": 2.364, "bond_order": 0.76, "charge": -0.2}, {"atoms": "Si2–O1", "group": "OH", "length_ang": 1.711, "bond_order": 0.65, "charge": -0.88, "hydrogen_bonds_accepted": 1, "angle_from_the_leaving_atom": 135}, {"atoms": "Si2–O4", "group": "O(Cl)", "length_ang": 1.795, "bond_order": 0.48, "charge": -0.69, "hydrogen_bonds_accepted": 1, "angle_from_the_leaving_atom": 79}, {"atoms": "Si2–H10", "group": "H", "length_ang": 1.524, "bond_order": 0.78, "charge": -0.27, "angle_from_the_leaving_atom": 84}, {"atoms": "Si2–H11", "group": "H", "length_ang": 1.491, "bond_order": 0.86, "charge": -0.22, "angle_from_the_leaving_atom": 112}], "other_changing_bonds": [{"atoms": "P3–O4", "length_ang": 2.67, "bond_order": 0.11}, {"atoms": "O4–Cl5", "length_ang": 1.847, "bond_order": 0.86}], "other_imaginary_modes_counted_as_real_per_cm": ["7i"]}, {"point": "the products' complex", "molecules": "SiH₄O₂ + H₃PO + Cl⁻ + 2 H₂O", "free_energy_at_25_C_kJ_per_mol": {"ωB97M-V": -377.8, "PBE0-D3(BJ)": -368.6, "r²SCAN-D4": -383.8, "LC-ωPBE-D3(BJ)": -380.2, "CCSD(T)": -382.2, "ωB97M-V in C-PCM": -395.0}, "energy_without_thermal_terms_by_ωB97M-V_kJ_per_mol": -454.8, "centre": "Si2", "centre's_charge": 1.38, "centre's_neighbours": [{"atoms": "Si2–P3", "group": "PH₃(O), which leaves", "length_ang": 4.22, "bond_order": 0, "charge": 1.26}, {"atoms": "Si2–O1", "group": "OH", "length_ang": 1.643, "bond_order": 0.78, "charge": -0.95, "hydrogen_bonds_accepted": 0}, {"atoms": "Si2–O8", "group": "OH", "length_ang": 1.643, "bond_order": 0.78, "charge": -0.95, "hydrogen_bonds_accepted": 0}, {"atoms": "Si2–H10", "group": "H", "length_ang": 1.478, "bond_order": 0.89, "charge": -0.19}, {"atoms": "Si2–H11", "group": "H", "length_ang": 1.486, "bond_order": 0.84, "charge": -0.24}]}], "barrier": {"at_25_C_kJ_per_mol": {"ωB97M-V": 47.9, "PBE0-D3(BJ)": 37.8, "r²SCAN-D4": 31.0, "LC-ωPBE-D3(BJ)": 66.3, "CCSD(T)": 43.1, "ωB97M-V in C-PCM": 41.9}, "range_over_the_methods_kJ_per_mol": 35.3, "that_range_as_percent_of_ωB97M-V's_barrier": 74, "by_ωB97M-V_it_runs": "from the separate reactants to saddle 2", "its_parts_by_ωB97M-V_kJ_per_mol": {"energy_in_a_vacuum": -80.6, "the_continuum": 62.2, "zero_point_energy": 11.9, "thermal_enthalpy": -2.9, "minus_T_times_entropy": 57.3}, "the_same_rise_by_the_structures'_B3LYP-D4_kJ_per_mol": 41.2}, "rates": [{"celsius": 25, "barrier_by_ωB97M-V_kJ_per_mol": 47.9, "log10_of_the_rate_per_second_with_1_mol_per_L_of_etchant": {"ωB97M-V": 4.4, "PBE0-D3(BJ)": 6.2, "r²SCAN-D4": 7.4, "LC-ωPBE-D3(BJ)": 1.2, "CCSD(T)": 5.2, "ωB97M-V in C-PCM": 5.4}, "log10_of_the_dilute_rate_constant_from_the_separate_reactants_by_ωB97M-V_L_per_mol_s": 4.4}, {"celsius": 80, "barrier_by_ωB97M-V_kJ_per_mol": 58.0, "log10_of_the_rate_per_second_with_1_mol_per_L_of_etchant": {"ωB97M-V": 4.3, "PBE0-D3(BJ)": 5.8, "r²SCAN-D4": 6.7, "LC-ωPBE-D3(BJ)": 1.6, "CCSD(T)": 5.0, "ωB97M-V in C-PCM": 5.2}}], "another_path": {"mechanism": "oxidation in one step", "points": ["the reactants' complex", {"point": "saddle 3", "what": "Between the two ends of its descents, Si2–O4 forms, P3–O4 forms, Si2–P3 breaks and O4–Cl5 breaks.", "unstable_mode_per_cm": "290i", "that_mode_mostly_changes": ["O4–Cl5", "P3–O4", "Si2–O4"], "free_energy_at_25_C_kJ_per_mol": {"ωB97M-V": 49.9, "PBE0-D3(BJ)": 45.8, "r²SCAN-D4": 19.1, "LC-ωPBE-D3(BJ)": 69.5, "CCSD(T)": 43.7, "ωB97M-V in C-PCM": 55.3}, "energy_without_thermal_terms_by_ωB97M-V_kJ_per_mol": -7.6, "centre": "Si2", "centre's_charge": 1.07, "centre's_neighbours": [{"atoms": "Si2–P3", "group": "PH₂, which leaves", "length_ang": 2.365, "bond_order": 0.76, "charge": -0.2}, {"atoms": "Si2–O1", "group": "OH", "length_ang": 1.693, "bond_order": 0.69, "charge": -0.92, "hydrogen_bonds_accepted": 0, "angle_from_the_leaving_atom": 133}, {"atoms": "Si2–O4", "group": "O(Cl)", "length_ang": 1.827, "bond_order": 0.45, "charge": -0.68, "hydrogen_bonds_accepted": 3, "angle_from_the_leaving_atom": 78}, {"atoms": "Si2–H10", "group": "H", "length_ang": 1.522, "bond_order": 0.79, "charge": -0.26, "angle_from_the_leaving_atom": 83}, {"atoms": "Si2–H11", "group": "H", "length_ang": 1.491, "bond_order": 0.85, "charge": -0.23, "angle_from_the_leaving_atom": 112}], "other_changing_bonds": [{"atoms": "P3–O4", "length_ang": 2.682, "bond_order": 0.12}, {"atoms": "O4–Cl5", "length_ang": 1.864, "bond_order": 0.85}]}, "the products' complex"], "barrier_at_25_C_kJ_per_mol": {"ωB97M-V": 49.9, "PBE0-D3(BJ)": 45.8, "r²SCAN-D4": 19.1, "LC-ωPBE-D3(BJ)": 69.5, "CCSD(T)": 43.7, "ωB97M-V in C-PCM": 55.3}}, "net_reaction": {"about": "That bond's reaction with the neutral reagent, between separate molecules in the continuum with no explicit water, each at 1 mol/L but for water, which is pure. The path's own products may differ from these, as by taking up water. Against eight measured equilibria, ωB97M-V's net reactions are 28 kJ/mol (109%) too favourable for the four in which HF replaces a borate's OH, and 6 (47%) off on average for the rest.", "smiles": "OCl + O[SiH2]P >> Cl + O[SiH2]OP", "free_energy_at_25_C_kJ_per_mol": {"ωB97M-V": -314.1, "PBE0-D3(BJ)": -293.3, "r²SCAN-D4": -301.9, "LC-ωPBE-D3(BJ)": -309.0, "CCSD(T)": -313.9, "ωB97M-V in C-PCM": -320.4}, "energy_without_thermal_terms_by_ωB97M-V_kJ_per_mol": -318.5}, "starts_in_the_search": 6978, "series": ["SiH₂(OH) bound to a dopant, in which what changes is the group that leaves", "SiH₂(OH)–PH₂ with each etchant"], "structures_ang": {"the separate cluster": ["O -0.618 0.122 1.534", "Si -0.725 0.323 -0.113", "P 1.170 -0.097 -1.269", "H -0.340 -0.743 1.875", "H -1.784 -0.552 -0.681", "H -1.094 1.745 -0.291", "H 2.025 0.583 -0.359", "H 1.367 -1.383 -0.695"], "the reactants' complex": ["O -0.896 0.054 0.875", "Si -0.323 -1.139 1.853", "P 1.575 -0.633 2.981", "O 0.621 0.910 -0.983", "Cl 1.355 2.364 -0.495", "O -1.308 1.302 -2.769", "O 2.439 -1.054 -1.100", "O -3.078 0.131 -0.909", "H -0.269 0.421 0.145", "H -1.381 -1.426 2.852", "H -0.031 -2.379 1.084", "H 2.278 -0.175 1.833", "H 1.141 0.660 3.384", "H -0.533 1.178 -2.146", "H -1.097 0.760 -3.544", "H 2.695 -1.223 -0.182", "H 1.780 -0.308 -1.043", "H -2.552 0.525 -1.641", "H -2.414 0.032 -0.195"], "saddle 1": ["O 0.058 2.228 1.727", "Si 0.307 0.650 2.230", "P 1.764 -0.709 1.141", "O -0.993 0.175 0.309", "Cl -2.656 0.502 0.497", "O -0.148 1.341 -1.935", "O -0.133 -1.224 -3.123", "O -0.972 -2.321 -0.661", "H -0.436 2.288 0.894", "H -0.861 -0.047 2.816", "H 1.149 0.949 3.440", "H 2.874 0.169 1.268", "H 1.471 -0.360 -0.200", "H -0.458 0.940 -1.072", "H 0.754 1.644 -1.753", "H -0.406 -1.714 -2.315", "H -0.087 -0.294 -2.810", "H -0.964 -1.412 -0.244", "H -0.264 -2.805 -0.211"], "intermediate 1": ["O -1.798 -0.569 1.303", "Si -1.001 -0.943 -0.244", "P 1.046 -1.310 0.718", "O -0.258 -0.978 -2.021", "Cl 0.251 -2.462 -2.696", "O 1.636 0.975 -2.056", "O 0.999 2.723 0.095", "O -0.641 1.717 2.184", "H -1.815 -1.297 1.943", "H -1.303 0.436 -0.717", "H -1.840 -2.126 -0.585", "H 0.595 -2.199 1.731", "H 1.528 -2.334 -0.138", "H 2.479 0.553 -1.834", "H 0.984 0.229 -2.093", "H -1.106 0.879 1.922", "H 1.167 2.050 -0.599", "H 0.426 2.291 0.766", "H -1.349 2.364 2.318"], "saddle 2": ["O -1.127 1.011 -1.085", "Si -1.159 -0.687 -1.290", "P -0.548 -2.540 0.045", "O 0.594 -0.822 -1.650", "Cl 1.267 0.229 -3.012", "O 2.395 -0.148 0.339", "O -1.453 1.870 1.489", "O 1.301 1.775 2.068", "H -0.352 1.468 -1.447", "H -2.460 -0.764 -0.498", "H -1.648 -1.101 -2.636", "H -0.601 -1.825 1.272", "H 0.860 -2.717 0.051", "H 1.738 -0.413 -0.348", "H 2.535 -0.954 0.858", "H -1.394 1.562 0.550", "H -1.936 1.168 1.949", "H 1.654 1.095 1.451", "H 0.334 1.793 1.896"], "the products' complex": ["O -2.377 -0.636 0.007", "Si -1.439 -1.374 1.136", "P 2.054 -1.126 -1.219", "O 1.528 0.281 -1.063", "Cl -1.034 3.675 0.213", "O -1.072 1.093 -1.567", "O 0.884 1.472 1.353", "O -0.843 -0.352 2.276", "H -1.101 1.941 -1.060", "H -2.308 -2.336 1.845", "H -0.311 -2.067 0.460", "H 1.157 -2.008 -1.845", "H 3.228 -1.206 -1.988", "H -0.139 0.792 -1.469", "H 1.193 1.052 0.518", "H 2.381 -1.754 -0.004", "H -1.925 0.006 -0.614", "H -0.181 0.336 1.974", "H 0.306 2.212 1.046"], "saddle 3": ["O 0.942 1.664 2.029", "Si 0.461 0.068 1.735", "P 1.275 -1.642 0.319", "O -0.384 0.458 0.163", "Cl -1.648 1.828 0.198", "O -2.381 -1.679 -0.046", "O -0.973 -0.211 -2.692", "O 1.571 1.801 -1.477", "H 0.464 2.351 1.540", "H 1.516 -0.468 2.693", "H -0.778 -0.341 2.455", "H 0.910 -1.418 -1.032", "H 2.569 -1.066 0.204", "H -1.718 -0.968 0.053", "H -2.611 -1.921 0.864", "H -0.692 -0.032 -1.776", "H -1.679 -0.868 -2.595", "H 0.933 1.318 -0.914", "H 2.223 1.128 -1.721"]}, "run_times": ["search by a learned potential (OrbMol-v2) plus a model of solvation, 3 runs (11 to 19 atoms): 90 to 1,168 s each on 16 vCPUs (AMD EPYC).", "convergence of saddles, with the descents to their ends, by B3LYP-D4 in C-PCM water, in PySCF, 3 runs (19 atoms): 350 to 444 s each on 8 vCPUs (AMD EPYC).", "relaxation of the lowest candidates by B3LYP-D4 in C-PCM water, in PySCF, 3 runs (19 atoms): 274 to 418 s each on 8 vCPUs (AMD EPYC, Intel Xeon).", "vibrations by B3LYP-D4 in C-PCM water, in PySCF, 6 runs (19 atoms): 288 to 481 s each on 16 vCPUs (AMD EPYC, Intel Xeon).", "def2-TZVPD single points in PySCF, in four functionals in SMD water, and in ωB97M-V also in C-PCM and a vacuum, 11 runs (2 to 19 atoms): 9 to 637 s each on 4 vCPUs (AMD EPYC, Intel Xeon).", "search by a learned potential (OrbMol-v2) plus a model of solvation, 4 runs (2 to 9 atoms): 9 to 128 s each on 4 vCPUs (AMD EPYC).", "relaxation of the lowest candidates by B3LYP-D4 in C-PCM water, in PySCF, 5 runs (2 to 11 atoms): 16 to 142 s each on 4 vCPUs (AMD EPYC, Intel Xeon).", "vibrations by B3LYP-D4 in C-PCM water, in PySCF, 5 runs (2 to 11 atoms): 7 to 135 s each on 4 vCPUs (AMD EPYC, Intel Xeon)."]}